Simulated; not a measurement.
{"formula": "TiNb2B4", "space_group": "Immm", "property": "Bader charges", "method": {"name": "r²SCAN, with Bader's analysis of the density", "program": "our DFT code", "known_error": "In our tests on over 100 crystals, our DFT code's and VASP's mean charges of an element differed by 0.01 e in the median, and by about 0.3 e at most, in perchlorates, where our DFT code's match a calculation with all the electrons."}, "notes": ["Sites are numbered by element in the order of the structure's list, and are given only where an element's atoms differ by 0.05 e or more.", "A Bader charge is not an oxidation state: in a salt it's usually smaller, and in an alloy it also counts how the atoms share the space.", "Our own script averages the atoms' charges, and gives any maximum of the density on a bond between two like atoms of a non-metal or metalloid to those atoms.", "Electrons between the atoms, as in an electride, count as an atom's unless the density has a maximum there."], "structure": {"cell": {"a": 3.109, "b": 3.281, "c": 13.988}, "sites": [["Ti", "2a", 0, 0, 0], ["Nb", "4j", 0.5, 0, 0.1844], ["B", "4i", 0, 0, 0.4377], ["B", "4j", 0.5, 0, 0.3706]], "relaxed_in": "r²SCAN", "starting_structure": "a calculated one from the Open Quantum Materials Database"}, "values": {"mean_charges_e": {"Ti": 1.54, "Nb": 1.07, "B": -0.92}, "charges_of_unlike_sites_e": {"B1": -0.8, "B2": -1.04}, "mean_basin_volumes_Å3": {"Ti": 8.5, "Nb": 12.9, "B": 9.3}}, "ground_state": {"method": "r²SCAN", "program": "our DFT code", "energy_above_hull_meV_per_atom": 18, "magnetic_order": "none"}, "run_times": {"this_property": ["Our DFT code, r²SCAN single point with Bader charges (7 atoms, 1,296 k-points): 23 s on 4 vCPUs (AMD EPYC)."]}}